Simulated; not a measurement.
{"material": "amorphous Al₆₂Hf₂₆Ba₁₂ oxide", "family": "amorphous high-κ oxides", "design": {"base": "Al", "second": "Ba", "second_percent": 12, "third": "Hf", "third_percent": 26, "fourth": null, "fourth_percent": 0, "nitrogen": 0}, "nominal_atomic_percent": {"Al": 24.12, "Ba": 4.67, "Hf": 10.12, "O": 61.09}, "method": "One cell of this glass, which learned potentials quenched from the melt and DFT then relaxed. One cell's values scatter about the glass's. Springs kept the hot anions from pairing. So fast a quench leaves more disorder than a real glass has, and the composition may really crystallise or unmix. VASP then calculated the cells in r²SCAN+rVV10 at one k-point, without spin. A cell counts as relaxed if no force is over 0.15 eV/Å. A learned potential proposes how the ions follow a strain or a field, and directions in which it slides are pinned. That can leave one cell's modulus a fifth too high. The moduli are Voigt's averages, an upper bound. Neighbours are counted within 1.32 times the cation's usual distance to its three nearest anions, and their means are over the cations. The mean bond length averages each kind of bond's median. The formation energy is from the elements' crystals and molecules, whose runs had their own cutoff and k-meshes, with no correction. The electrons' responses are plain r²SCAN's. The spectrum is of independent electrons on a finer mesh, with the empty bands raised by HSE06's shift. Tauc's line is fitted where α is 30,000 to 200,000 per cm, and no gap is given where it ends well below the cells' lowest transitions. The index is at 633 nm, from ε∞ in a finite field, with that spectrum's dispersion.", "check_against_measurements": {"summary": "Against measurements on dense films and bulk glasses of oxides and oxynitrides, this method's mean error, and its root-mean-square error in a change, were: density 1% low and 5% (45 cases); Young's modulus 18% low and 21% (29 cases); index 1% high and 3% (34 cases); dielectric constant κ 3% low and 37% (76 cases); Tauc gap 13% low and 23% (31 cases, and 1 with no value). Over amorphous materials of all sorts, they were 1% high and 2% for 50 bond lengths, and 1% high and 13% for 53 coordination numbers. No formation energy or thermal conductivity was compared.", "properties": {"density": {"bar": "met", "least_change_taken_as_resolved": "12%"}, "Young's modulus": {"bar": "missed, with an error in a change of 21% (23% among films), against a bar of 11% and 64% for predicting no change", "least_change_taken_as_resolved": "26%"}, "refractive index": {"bar": "missed, with an error in a change of 4.1% among films, against a bar of 3.5% and 19% for predicting no change", "least_change_taken_as_resolved": "7%"}, "dielectric constant κ": {"bar": "missed, with an error in a change of 37% (45% among films), against a bar of 15% and 90% for predicting no change", "least_change_taken_as_resolved": "57%"}, "Tauc gap": {"bar": "missed, with an error in a change of 23%, against a bar of 9% and 39% for predicting no change", "least_change_taken_as_resolved": "26%"}, "mean bond length": {"bar": "missed, with an error in a change of 2.7% among films, against a bar of 2% and 22% for predicting no change", "least_change_taken_as_resolved": "4%"}, "mean coordination number": {"bar": "missed, with an error in a change of 13% (15% among films), against a bar of 10% and 69% for predicting no change", "least_change_taken_as_resolved": "17%"}}}, "atoms_in_the_cell": {"Al": 24, "Ba": 5, "Hf": 10, "O": 61}, "density_g_per_cm3": 5.403, "youngs_modulus_gpa": 112.474, "mean_coordination": 5.462, "mean_bond_length_angstrom": 2.084, "formation_energy_ev_per_atom": -3.386, "static_dielectric_constant": 12.162, "refractive_index": 1.805, "tauc_gap_ev": 5.94, "bulk_modulus_gpa": 94.154, "shear_modulus_gpa": 43.229, "electronic_dielectric_constant": 3.19, "hse06_gap_between_levels_at_gamma_ev": 5.635, "failures": [], "structure_from_the_learned_potential": {"cubic_cell_side_angstrom": 10.814, "positions_angstrom": {"Al": [[0.422, 8.646, 2.536], [0.191, 3.161, 1.231], [2.866, 2.201, 9.806], [9.165, 10.67, 4.543], [9.205, 7.774, 0.117], [2.975, 7.321, 6.089], [10.801, 3.839, 4.159], [6.407, 9.522, 5.68], [8.272, 2.369, 3.893], [6.75, 8.921, 0.034], [8.467, 5.123, 6.073], [0.651, 5.098, 6.435], [5.836, 3.684, 5.31], [5.199, 0.918, 10.752], [0.341, 0.836, 3.044], [6.097, 6.171, 7.104], [2.333, 6.886, 0.361], [0.743, 4.11, 9.676], [3.199, 4.214, 0.973], [9.854, 7.572, 4.784], [1.24, 2.19, 7.087], [9.415, 2.332, 6.678], [1.861, 6.35, 3.372], [7.745, 8.605, 3.358]], "Ba": [[8.479, 0.905, 0.578], [4.057, 10.178, 2.873], [8.268, 4.817, 9.486], [4.375, 9.204, 8.41], [1.074, 10.382, 10.54]], "Hf": [[8.538, 5.222, 2.533], [5.196, 6.479, 4.085], [8.707, 8.365, 7.919], [6.021, 3.131, 2.053], [2.877, 3.379, 4.009], [5.34, 3.134, 8.723], [0.65, 10.062, 6.59], [5.686, 6.226, 0.874], [0.828, 7.009, 8.716], [3.926, 1.309, 6.273]], "O": [[1.877, 7.526, 1.908], [6.416, 5.303, 2.784], [0.202, 4.989, 8.196], [6.674, 5.244, 5.613], [6.224, 4.342, 0.428], [4.898, 10.37, 5.941], [6.298, 8.08, 4.572], [1.762, 3.348, 0.365], [10.12, 3.541, 10.556], [5.783, 5.012, 8.319], [1.217, 5.78, 10.335], [6.101, 7.43, 10.206], [10.489, 1.151, 7.471], [5.459, 2.675, 6.664], [7.472, 10.127, 4.416], [1.851, 6.333, 7.013], [9.99, 6.087, 5.921], [3.982, 1.599, 8.423], [0.141, 0.083, 4.833], [7.307, 8.899, 1.684], [2.436, 4.918, 2.503], [8.51, 6.858, 3.782], [3.395, 0.846, 0.022], [8.981, 4.052, 4.462], [4.449, 4.537, 4.636], [2.216, 8.848, 6.421], [2.11, 0.587, 6.983], [0.102, 1.417, 1.307], [8.602, 1.446, 5.445], [7.828, 6.605, 7.327], [5.594, 10.091, 10.439], [3.768, 5.858, 0.429], [0.986, 2.476, 3.545], [1.3, 10.202, 2.537], [9.672, 7.031, 9.362], [3.972, 3.509, 10.155], [10.448, 8.602, 0.938], [8.115, 3.185, 2.159], [3.215, 6.996, 4.386], [9.545, 9.093, 3.499], [4.033, 3.177, 2.164], [0.055, 3.308, 6.093], [0.016, 8.961, 8.266], [0.551, 7.452, 3.923], [2.589, 2.957, 6.111], [4.943, 7.377, 2.344], [8.299, 9.059, 9.963], [2.282, 8.018, 9.793], [1.294, 4.959, 4.682], [4.699, 7.096, 6.574], [7.033, 9.238, 7.3], [6.411, 1.893, 9.794], [10.466, 4.428, 2.426], [8.406, 6.387, 0.923], [6.525, 2.699, 4.057], [9.586, 8.858, 6.066], [1.506, 2.706, 8.784], [3.712, 1.538, 4.277], [8.425, 3.703, 7.149], [5.923, 1.22, 1.524], [9.267, 1.027, 3.146]]}}, "structure_relaxed_by_dft": {"cubic_cell_side_angstrom": 10.797, "positions_angstrom": {"Al": [[0.428, 8.629, 2.529], [0.19, 3.156, 1.234], [2.852, 2.211, 9.793], [9.15, 10.639, 4.546], [9.168, 7.767, 0.132], [2.981, 7.31, 6.082], [10.785, 3.842, 4.155], [6.389, 9.508, 5.663], [8.258, 2.351, 3.892], [6.729, 8.898, 0.025], [8.452, 5.139, 6.064], [0.656, 5.097, 6.432], [5.83, 3.69, 5.316], [5.176, 0.898, 10.757], [0.335, 0.834, 3.037], [6.087, 6.176, 7.108], [2.34, 6.874, 0.361], [0.738, 4.107, 9.662], [3.195, 4.21, 0.961], [9.839, 7.57, 4.775], [1.245, 2.186, 7.068], [9.396, 2.337, 6.67], [1.871, 6.349, 3.362], [7.734, 8.584, 3.348]], "Ba": [[8.458, 0.897, 0.581], [4.009, 10.128, 2.889], [8.26, 4.817, 9.469], [4.342, 9.226, 8.386], [1.07, 10.365, 10.534]], "Hf": [[8.519, 5.2, 2.542], [5.199, 6.459, 4.074], [8.69, 8.371, 7.913], [6.009, 3.118, 2.062], [2.869, 3.386, 3.992], [5.338, 3.116, 8.715], [0.652, 10.057, 6.573], [5.703, 6.204, 0.862], [0.825, 7.003, 8.705], [3.928, 1.314, 6.251]], "O": [[1.903, 7.534, 1.907], [6.404, 5.267, 2.776], [0.197, 4.993, 8.189], [6.66, 5.254, 5.603], [6.236, 4.309, 0.421], [4.872, 10.344, 5.908], [6.294, 8.061, 4.567], [1.756, 3.342, 0.36], [10.099, 3.528, 10.541], [5.783, 4.996, 8.303], [1.214, 5.772, 10.324], [6.115, 7.402, 10.163], [10.485, 1.147, 7.434], [5.455, 2.665, 6.653], [7.455, 10.11, 4.394], [1.863, 6.323, 7.01], [9.983, 6.093, 5.915], [3.956, 1.612, 8.404], [0.15, 0.084, 4.812], [7.337, 8.846, 1.656], [2.424, 4.915, 2.489], [8.489, 6.84, 3.791], [3.372, 0.847, 0.021], [8.967, 4.05, 4.459], [4.439, 4.532, 4.639], [2.21, 8.835, 6.392], [2.12, 0.58, 6.973], [0.101, 1.41, 1.305], [8.589, 1.431, 5.444], [7.817, 6.611, 7.311], [5.53, 10.04, 10.467], [3.775, 5.847, 0.423], [0.976, 2.476, 3.535], [1.296, 10.187, 2.535], [9.644, 7.035, 9.354], [3.974, 3.505, 10.15], [10.439, 8.567, 0.937], [8.107, 3.161, 2.163], [3.222, 6.987, 4.379], [9.535, 9.071, 3.493], [4.024, 3.18, 2.158], [0.057, 3.31, 6.083], [0.017, 8.948, 8.243], [0.548, 7.429, 3.903], [2.584, 2.952, 6.091], [4.958, 7.359, 2.329], [8.28, 9.066, 9.942], [2.275, 8.011, 9.78], [1.301, 4.959, 4.677], [4.694, 7.103, 6.579], [7.014, 9.242, 7.289], [6.393, 1.839, 9.771], [10.45, 4.432, 2.421], [8.377, 6.361, 0.925], [6.517, 2.706, 4.064], [9.561, 8.875, 6.044], [1.497, 2.713, 8.762], [3.708, 1.541, 4.257], [8.406, 3.708, 7.13], [5.912, 1.205, 1.538], [9.255, 1.018, 3.149]]}}, "run_times": ["melt and quench on the learned potential PET-MAD-S 1.6 (with VASP's single points, to correct its pressure), 6 runs (98 to 100 atoms): 2,876 to 5,854 s each on 4 vCPUs (AMD EPYC, Intel Xeon).", "r²SCAN+rVV10 relaxation in VASP, 6 runs (98 to 100 atoms): 191 to 1,172 s each on 16 vCPUs (AMD EPYC, Intel Xeon).", "r²SCAN response to a field in VASP, 4 runs (98 to 100 atoms): 1,277 to 1,869 s each on 16 vCPUs (AMD EPYC).", "r²SCAN+rVV10 force constants in VASP, 4 runs (98 to 100 atoms): 543 to 624 s each on 16 vCPUs (AMD EPYC).", "r²SCAN+rVV10 elastic constants in VASP, 6 runs (98 to 100 atoms): 809 to 1,422 s each on 16 vCPUs (AMD EPYC, Intel Xeon).", "HSE06 levels in VASP, 4 runs (98 to 100 atoms): 201 to 310 s each on 16 vCPUs (AMD EPYC).", "r²SCAN optical spectrum in VASP, 4 runs (98 to 100 atoms): 279 to 937 s each on 16 vCPUs (AMD EPYC)."]}